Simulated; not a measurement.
{"formula": "Y2IrCu2", "space_group": "C2/c", "property": "electric field gradients and quadrupole couplings", "method": {"name": "r²SCAN", "program": "dft", "known_error": "These runs use's own PAW data, which differ from the ground state's."}, "notes": ["The gradients are for atoms at rest. Vzz is the tensor's principal value of largest size. A coupling is the size of eQVzz/h, for the isotope's tabulated quadrupole moment Q (Stone, IAEA, INDC(NDS)-0833, 2021).", "Spin–orbit coupling is left out, which can move the gradients at and beside Ir. In our tests it moved some heavy elements' by next to nothing, and Bi's in Bi₂Se₃ by over half."], "caution": "Some of these results are doubtful; see the notes after them.", "structure": {"cell": {"a": 9.24, "b": 6.323, "c": 7.051, "beta": 111.5}, "sites": [["Y", "8f", 0.1739, 0.0812, 0.1591], ["Ir", "4e", 0, 0.7356, 0.25], ["Cu", "8f", 0.0781, 0.3744, 0.4421]], "relaxed_in": "r²SCAN", "starting_structure": "a calculated one from the Alexandria database"}, "values": {"sites": {"Y": {"Vzz_1e21_V_per_m2": -4.53, "asymmetry": 0.95}, "Ir": {"Vzz_1e21_V_per_m2": 19.3, "asymmetry": 0.37, "Vzz_axis": "at 74° to its shortest bond (to Cu)", "isotope": "191Ir", "quadrupole_coupling_size_MHz": 381, "highest_NQR_line_MHz": 195}, "Cu": {"Vzz_1e21_V_per_m2": 5.44, "asymmetry": 0.89, "isotope": "63Cu", "quadrupole_coupling_size_MHz": 29.0, "highest_NQR_line_MHz": 16.3}}}, "ground_state": {"method": "r²SCAN", "program": "dft", "energy_above_hull_meV_per_atom": 66, "magnetic_order": "none"}, "notes_on_the_results": {"notes": ["By Löwdin's projections in the DFT code, Ir's d orbitals hold 8.23 electrons, and dxy + dx²−y² − (dxz + dyz)/2 − dz² is −0.06, with z along the axis of Vzz. These counts move charge from anions to cations, so they compare only between sites with like neighbours, and to about 0.03 electron. A positive imbalance makes Vzz more positive, but uneven p orbitals, which aren't counted, often outweigh it.", "The gradient at Ir is less sure than the known error says.", "At Y and Cu, a coarser mesh of k-points may change the gradient by up to a quarter, or by 0.04 × 10²¹ V/m² where it is small.", "Where the asymmetry is near 1, Vzz's sign and axis say little."]}, "run_times": {"this_property": ["r²SCAN single point with electric field gradients (10 atoms, 2,250 k-points): 64 s on 16 vCPUs (Intel Xeon).", "r²SCAN single point with electric field gradients on a coarser k-mesh as a check (10 atoms, 980 k-points): 75 s on 4 vCPUs (Intel Xeon).", "r²SCAN single point (10 atoms, 486 k-points): 17 s on 16 vCPUs (AMD EPYC).", "Together these used 27 vCPU-minutes."]}}